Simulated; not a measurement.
{"formula": "BaMg5", "space_group": "F-43m", "property": "plasma frequency and Fermi velocity", "method": {"name": "r²SCAN", "program": "The DFT code and BoltzTraP2 26.3.1", "known_error": "In our tests on 28 metals, its plasma frequencies missed the measured ones by 13% in the median and were mostly too high, most of all in the magnets Fe and FeSn, at 1.7 and 2.6 times the measured."}, "notes": ["BoltzTraP2 interpolated the bands from 286 irreducible k-points. The sums over the Fermi surface are at 300 K, without spin–orbit coupling. The plasma frequency is Drude's, unscreened. All electrons are taken to have one mean free path λ, which isn't calculated. Correlations that make electrons heavier are left out."], "structure": {"cell": {"a": 8.824}, "sites": [["Ba", "4a", 0, 0, 0], ["Mg", "4c", 0.25, 0.25, 0.25], ["Mg", "16e", 0.6243, 0.6243, 0.6243]], "relaxed_in": "r²SCAN", "starting_structure": "a calculated one from the Alexandria database"}, "values": {"plasma_frequency_eV": 4.65, "rms_fermi_velocity_1e5_m_per_s": 6.34, "resistivity_times_mean_free_path_1e-16_ohm_m2": 15.4}, "ground_state": {"method": "r²SCAN", "program": "dft", "energy_above_hull_meV_per_atom": 88, "magnetic_order": "none"}, "notes_on_the_results": {"notes": ["On their own k-mesh, these sums have 0.59 states per eV and atom at the Fermi level.", "The remaining notes are on the crystal's structure and ground state.", "Another structure of this formula, one built by analogy with a form of SrMg₅, in space group P6/mmm, lies 80 meV per atom below the crystal."]}, "run_times": {"this_property": ["r²SCAN single point with band energies, 3 runs (6 atoms, 7×7×7 k-mesh): from 15 s (bands at 22 k-points) to 23 s (bands at 56 k-points) on 4 vCPUs (Intel Xeon), summing to 56 s.", "r²SCAN single point with band energies, 4 runs (6 atoms, 7×7×7 k-mesh): from 5 s (bands at 286 k-points) to 15 s (bands at 320 k-points) on 16 vCPUs, summing to 39 s.", "BoltzTraP2, band interpolation and Boltzmann transport, 4 runs (6 atoms): from 7 s (7 bands, 286 irreducible k-points) to 12 s (6 bands, 56 irreducible k-points) on 4 vCPUs, summing to 39 s.", "Together these used 17 vCPU-minutes."]}}